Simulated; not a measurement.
{"material": "amorphous Al₅₆Si₃₀La₁₄ oxide", "family": "amorphous high-κ oxides", "design": {"base": "Al", "second": "Si", "second_percent": 30, "third": "La", "third_percent": 14, "fourth": null, "fourth_percent": 0, "nitrogen": 0}, "nominal_atomic_percent": {"Al": 21.13, "La": 5.28, "O": 62.26, "Si": 11.32}, "method": "One cell of this glass, which learned potentials quenched from the melt and DFT then relaxed. One cell's values scatter about the glass's. Springs kept the hot anions from pairing. So fast a quench leaves more disorder than a real glass has, and the composition may really crystallise or unmix. VASP then calculated the cells in r²SCAN+rVV10 at one k-point, without spin. A learned potential proposes how the ions follow a strain or a field, and directions in which it slides are pinned. That can leave one cell's modulus a fifth too high. The moduli are Voigt's averages, an upper bound. Neighbours are counted within 1.32 times the cation's usual distance to its three nearest anions, and their means are over the cations. The mean bond length averages each kind of bond's median. The formation energy is from the elements' crystals and molecules, with no correction. The electrons' responses are plain r²SCAN's. The spectrum is of independent electrons on a finer mesh, with the empty bands raised by HSE06's shift. Tauc's line is fitted where α is 30,000 to 200,000 per cm, and no gap is given where it ends well below the cells' lowest transitions. The index is at 633 nm, from ε∞ in a finite field, with that spectrum's dispersion.", "check_against_measurements": {"summary": "Against measurements on dense films and bulk glasses of oxides and oxynitrides, this method's mean error, and its root-mean-square error in a change, were: density 1% low and 5% (45 cases); Young's modulus 18% low and 21% (29 cases); index 1% high and 3% (34 cases); dielectric constant κ 3% low and 37% (76 cases); Tauc gap 13% low and 23% (31 cases, and 1 with no value). Over amorphous materials of all sorts, they were 1% high and 2% for 50 bond lengths, and 1% high and 13% for 53 coordination numbers. No formation energy or thermal conductivity was compared.", "properties": {"density": {"bar": "met", "least_change_taken_as_resolved": "12%"}, "Young's modulus": {"bar": "missed, with an error in a change of 21% (23% among films), against a bar of 11% and 64% for predicting no change", "least_change_taken_as_resolved": "26%"}, "refractive index": {"bar": "missed, with an error in a change of 4.1% among films, against a bar of 3.5% and 19% for predicting no change", "least_change_taken_as_resolved": "7%"}, "dielectric constant κ": {"bar": "missed, with an error in a change of 37% (45% among films), against a bar of 15% and 90% for predicting no change", "least_change_taken_as_resolved": "57%"}, "Tauc gap": {"bar": "missed, with an error in a change of 23%, against a bar of 9% and 39% for predicting no change", "least_change_taken_as_resolved": "26%"}, "mean bond length": {"bar": "missed, with an error in a change of 2.7% among films, against a bar of 2% and 22% for predicting no change", "least_change_taken_as_resolved": "4%"}, "mean coordination number": {"bar": "missed, with an error in a change of 13% (15% among films), against a bar of 10% and 69% for predicting no change", "least_change_taken_as_resolved": "17%"}}}, "atoms_in_the_cell": {"Al": 21, "La": 5, "O": 61, "Si": 11}, "density_g_per_cm3": 3.55, "youngs_modulus_gpa": 116.311, "mean_coordination": 4.811, "mean_bond_length_angstrom": 1.942, "formation_energy_ev_per_atom": -3.214, "static_dielectric_constant": 9.506, "refractive_index": 1.697, "tauc_gap_ev": 6.268, "bulk_modulus_gpa": 87.612, "shear_modulus_gpa": 45.479, "electronic_dielectric_constant": 2.838, "hse06_gap_between_levels_at_gamma_ev": 5.441, "failures": [], "structure_from_the_learned_potential": {"cubic_cell_side_angstrom": 10.616, "positions_angstrom": {"Al": [[6.386, 9.917, 5.104], [8.619, 9.566, 9.841], [3.556, 9.833, 1.075], [10.54, 1.274, 8.539], [3.526, 8.765, 8.824], [2.908, 2.601, 6.277], [5.425, 2.069, 4.672], [4.974, 8.3, 3.506], [4.283, 2.056, 1.228], [6.042, 4.086, 6.076], [7.189, 6.813, 5.251], [6.4, 10.48, 1.795], [10.32, 2.356, 3.512], [2.319, 3.844, 2.684], [4.585, 6.472, 6.904], [10.306, 3.686, 6.431], [10.41, 6.84, 6.659], [8.074, 4.11, 3.656], [7.312, 1.283, 10.295], [8.736, 10.235, 3.691], [5.645, 0.352, 7.492]], "La": [[0.59, 10.6, 1.137], [2.98, 6.76, 1.771], [2.509, 9.163, 5.465], [8.08, 5.223, 8.665], [2.088, 3.657, 9.832]], "O": [[3.573, 5.33, 10.001], [10.388, 2.968, 8.044], [10.148, 8.799, 10.359], [4.678, 9.674, 4.65], [2.984, 0.819, 1.68], [1.212, 6.496, 5.666], [10.479, 8.546, 6.077], [6.035, 0.922, 5.852], [8.802, 9.465, 7.854], [1.489, 3.776, 5.947], [9.582, 3.23, 4.842], [3.784, 2.057, 10.092], [9.834, 0.771, 3.046], [9.619, 4.825, 0.242], [4.556, 3.135, 5.837], [7.764, 7.09, 1.691], [9.247, 8.662, 3.196], [7.875, 7.234, 6.822], [3.563, 3.614, 1.541], [3.889, 8.017, 7.23], [5.027, 9.371, 1.943], [2.177, 8.801, 1.218], [6.319, 9.334, 6.986], [10.232, 6.483, 2.34], [5.915, 1.385, 1.039], [3.327, 7.696, 3.805], [7.024, 4.667, 2.342], [4.346, 7.733, 10.066], [1.282, 4.745, 1.569], [1.472, 0.856, 9.407], [0.016, 0.449, 6.951], [0.922, 6.618, 10.613], [3.34, 5.339, 6.579], [2.61, 4.988, 3.937], [9.27, 3.382, 2.431], [1.778, 8.472, 8.83], [3.886, 0.067, 7.758], [1.502, 2.377, 3.237], [6.504, 0.88, 8.844], [7.701, 10.292, 0.619], [6.613, 8.194, 4.4], [8.046, 2.866, 10.599], [9.27, 0.635, 9.615], [1.818, 10.327, 3.51], [4.292, 1.762, 3.355], [5.285, 6.744, 2.439], [5.561, 6.085, 8.313], [8.383, 6.089, 4.117], [0.125, 2.428, 0.551], [9.618, 5.262, 6.675], [6.75, 3.33, 4.585], [6.137, 5.765, 0.112], [7.419, 8.233, 9.333], [10.265, 6.979, 8.426], [7.035, 0.016, 3.425], [2.779, 2.317, 7.955], [8.51, 10.19, 5.429], [5.813, 5.834, 5.697], [2.707, 1.232, 5.226], [7.086, 3.882, 7.402], [3.61, 10.183, 9.982]], "Si": [[3.124, 0.964, 9.016], [2.183, 5.246, 5.48], [8.86, 7.164, 2.869], [9.677, 9.869, 6.523], [2.704, 1.07, 3.549], [6.513, 6.016, 1.684], [0.104, 5.701, 1.046], [4.876, 6.232, 9.77], [0.513, 7.802, 9.509], [9.38, 3.236, 0.767], [7.469, 8.499, 7.761]]}}, "structure_relaxed_by_dft": {"cubic_cell_side_angstrom": 10.599, "positions_angstrom": {"Al": [[6.372, 9.898, 5.103], [8.602, 9.54, 9.832], [3.565, 9.798, 1.064], [10.503, 1.302, 8.557], [3.531, 8.777, 8.782], [2.895, 2.587, 6.261], [5.417, 2.056, 4.656], [4.972, 8.28, 3.503], [4.29, 2.053, 1.224], [6.024, 4.069, 6.058], [7.187, 6.795, 5.241], [6.391, 10.459, 1.79], [10.307, 2.354, 3.512], [2.323, 3.828, 2.672], [4.582, 6.461, 6.88], [10.282, 3.678, 6.433], [10.379, 6.84, 6.644], [8.067, 4.092, 3.653], [7.34, 1.269, 10.267], [8.713, 10.227, 3.687], [5.624, 0.343, 7.486]], "La": [[0.597, 10.575, 1.16], [2.976, 6.731, 1.781], [2.494, 9.135, 5.446], [8.066, 5.2, 8.653], [2.099, 3.661, 9.817]], "O": [[3.57, 5.362, 10.004], [10.378, 2.997, 8.064], [10.142, 8.792, 10.345], [4.664, 9.665, 4.63], [2.992, 0.799, 1.677], [1.197, 6.491, 5.651], [10.458, 8.552, 6.084], [6.013, 0.917, 5.851], [8.772, 9.454, 7.859], [1.479, 3.764, 5.94], [9.562, 3.222, 4.842], [3.771, 2.056, 10.08], [9.805, 0.779, 3.034], [9.597, 4.836, 0.247], [4.539, 3.121, 5.817], [7.77, 7.083, 1.69], [9.243, 8.658, 3.209], [7.872, 7.224, 6.806], [3.562, 3.609, 1.526], [3.886, 8.002, 7.198], [5.025, 9.346, 1.942], [2.184, 8.77, 1.217], [6.301, 9.313, 6.975], [10.246, 6.492, 2.333], [5.916, 1.377, 1.032], [3.33, 7.666, 3.816], [7.026, 4.655, 2.338], [4.375, 7.762, 10.024], [1.286, 4.737, 1.564], [1.451, 0.847, 9.395], [10.581, 0.486, 6.959], [0.935, 6.606, 10.58], [3.33, 5.329, 6.572], [2.599, 4.969, 3.929], [9.271, 3.384, 2.427], [1.783, 8.474, 8.801], [3.864, 0.036, 7.748], [1.498, 2.364, 3.217], [6.479, 0.848, 8.847], [7.697, 10.255, 0.631], [6.603, 8.181, 4.399], [8.026, 2.872, 10.586], [9.213, 0.649, 9.605], [1.793, 10.307, 3.492], [4.281, 1.771, 3.34], [5.288, 6.735, 2.443], [5.558, 6.073, 8.289], [8.386, 6.077, 4.11], [0.127, 2.433, 0.53], [9.599, 5.257, 6.661], [6.741, 3.308, 4.572], [6.136, 5.766, 0.112], [7.408, 8.198, 9.33], [10.244, 6.979, 8.408], [7.012, 0.025, 3.427], [2.779, 2.299, 7.94], [8.481, 10.18, 5.426], [5.805, 5.815, 5.678], [2.699, 1.218, 5.211], [7.076, 3.859, 7.378], [3.598, 10.176, 9.968]], "Si": [[3.106, 0.957, 9.008], [2.171, 5.237, 5.471], [8.866, 7.156, 2.873], [9.645, 9.872, 6.531], [2.7, 1.061, 3.532], [6.518, 6.008, 1.684], [0.118, 5.701, 1.038], [4.884, 6.248, 9.751], [0.523, 7.797, 9.486], [9.365, 3.243, 0.763], [7.444, 8.473, 7.756]]}}, "run_times": ["melt and quench on the learned potential PET-MAD-S 1.6, 6 runs (98 to 101 atoms): 3,448 to 4,534 s each on 4 vCPUs (AMD EPYC, Intel Xeon).", "r²SCAN+rVV10 relaxation in VASP, 6 runs (98 to 101 atoms): 207 to 1,031 s each on 16 vCPUs (AMD EPYC, Intel Xeon).", "r²SCAN response to a field in VASP, 4 runs (98 to 101 atoms): 802 to 1,824 s each on 16 vCPUs (AMD EPYC, Intel Xeon).", "r²SCAN+rVV10 force constants in VASP, 4 runs (98 to 101 atoms): 414 to 833 s each on 16 vCPUs (AMD EPYC, Intel Xeon).", "r²SCAN+rVV10 elastic constants in VASP, 6 runs (98 to 101 atoms): 696 to 1,156 s each on 16 vCPUs (AMD EPYC, Intel Xeon).", "HSE06 levels in VASP, 4 runs (98 to 101 atoms): 140 to 191 s each on 16 vCPUs (AMD EPYC, Intel Xeon).", "r²SCAN optical spectrum in VASP, 4 runs (98 to 101 atoms): 514 to 1,035 s each on 16 vCPUs (AMD EPYC, Intel Xeon)."]}